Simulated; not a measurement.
{"property": "adsorption energy", "adsorbate": "iPrOH", "adsorbate_name": "isopropanol", "adsorbate_formula": "C3H8O", "surface": "bare wurtzite ZnO(10-10)", "series": ["Adsorption of water and the alcohols, ROH, on bare wurtzite ZnO(10-10), changing the group R", "Adsorption of iPrOH on the bare nonpolar faces of hexagonal semiconductors, changing the compound", "Adsorption of iPrOH on bare oxides, changing the oxide", "Adsorption of iPrOH on wurtzite ZnO(10-10), changing how the surface is ended"], "definition": "The energy of the slab with one adsorbate, less those of the relaxed clean slab and the free adsorbate, so that a negative one means binding. It has no zero-point, thermal or spin–orbit term.", "method": "Plane-wave PAW DFT, with a dipole correction and Gaussian smearing of 0.01 eV, extrapolated to none. r²SCAN+rVV10 relaxed the slabs at a cutoff of 570 eV with the Γ point. rev-vdW-DF2, RPBE-D3, HSE06-D3 and ωB97M-V are self-consistent single points on those structures, at 510 eV (570 for ωB97M-V). D3 is the dftd3 library's, with zero damping for RPBE and Becke–Johnson damping for HSE06. The free adsorbate is in a box, at Γ, relaxed from a conformer that the learned potential OrbMol chose. The DFT code's cutoffs are the middle of a smooth edge, and its single points have its search for lower electronic states. The slab's runs have no spin, and that with the adsorbate was tested for a magnetic state.", "slab": "The slab was cut from the bulk crystal, with 4 bilayers, of which the lowest 2 are held. Its back is bare and relaxed. Its cell has 64 Zn and 64 O, and one adsorbate on one side, which is 0.75 per nm².", "search": "The learned potential PET-MAD with D3 and another learned potential proposed poses from 240 starts and 48 further moves. DFT took a few steps in 10 trials, and went on to relax 4. The search was for the whole molecule, and didn't look for its reactions, whose products may lie much lower. Starts were put in contact, so a barrier may lie between the gas and a structure here.", "known_errors": "Against 25 measured energies of small molecules on bare MgO, TiO₂ and ZnO, r²SCAN+rVV10 passed our check. It missed them by 0.12 eV on average (20% of their mean), always binding too strongly, and changes between like cases by 0.08 eV (23%). The other methods' errors in the energies were 9% in rev-vdW-DF2, 17% in RPBE-D3, 24% in HSE06-D3 and 19% in ωB97M-V. In 76 adsorptions of molecules on silicon and, less often, its oxide and nitride, mostly weak ones, the mean differences from our values corrected to CCSD(T) were 8% (0.05 eV) for r²SCAN+rVV10, 10% for rev-vdW-DF2, 12% for ωB97M-V, 15% for RPBE-D3 and 17% for HSE06-D3. In 70 random cases, two searches that were at least as thorough as this one differed by over 0.05 eV in five (by up to 1.2 eV, or about 50%), and in a sixth only one of them found a minimum with the molecule whole. So a lower structure is missed in a few per cent or more. In 25 cases, 1.3 to 2 times the area moved the energy by 0.02 eV on average (1%), and 0.19 at most. In 27 cases on nine crystalline faces, a slab half as thick again moved it by 0.01 eV on average (1%) and 0.08 at most, but on rutile TiO₂(110) the thickness moved it by up to 0.3 eV (12%).", "adsorption_energy_eV": {"r²SCAN+rVV10": -1.64, "rev-vdW-DF2": -1.44, "RPBE-D3": -1.52, "HSE06-D3": -1.57, "ωB97M-V": -1.6}, "agreement": "The 5 functionals agree on the sign. They span 0.20 eV, or 12% of r²SCAN+rVV10's value.", "log10_of_the_desorption_rate_per_s": {"about": "Only an estimate, which takes the binding energy for the barrier. Its prefactor of 1e16 per second is assumed, and could be off by two or three powers of ten. Each 0.1 eV of error in the energy is about another, and r²SCAN+rVV10 mostly binds too strongly, so the true rate is probably higher, and may lie outside the range. A reaction may come first.", "150 °C": {"r²SCAN+rVV10": -4, "range_over_the_functionals": [-4, -1]}, "300 °C": {"r²SCAN+rVV10": 2, "range_over_the_functionals": [2, 3]}}, "in_r²SCAN+rVV10": {"geometry": {"about": "A bond here is a distance within 0.4 Å of the sum of two covalent radii, or 0.3 Å with H.", "binding": "Its O is bonded to 1 Zn of the surface. It donates 1 hydrogen bond.", "bonds_to_the_surface": {"adsorbate O (which had bonds to 1 C and 1 H) to surface Zn (which had bonds to 3 O)": {"ang": [2.02], "bond_index_ICOBI": [0.2]}}, "hydrogen_bonds_ang": [{"adsorbate O–H···O": 1.58}], "height_of_its_lowest_O_over_the_outermost_O_ang": 1.55, "its_most_changed_bonds_free_and_adsorbed_ang": {"O–H": [[0.961, 1.015]], "C–O": [[1.432, 1.446]]}, "angles_free_and_adsorbed_deg": {"at its bonded O": [[108.0], [113.2]]}, "largest_move_in_the_slab_but_for_H_ang": {"Zn": 0.33}, "shortest_distance_to_its_periodic_images_ang": 7.37}, "parts_of_the_energy_eV": {"straining_the_slab": 0.25, "straining_the_adsorbate": 0.13, "joining_the_two_in_those_shapes": -2.02}, "rVV10's_term_within_the_whole_eV": -0.3, "bader_charges_e": {"net_on_the_adsorbate's_atoms": 0.04, "at_its_closest_bonds_before_and_after": {"adsorbate O (which had bonds to 1 C and 1 H)": [-1.11, -1.2], "surface Zn (which had bonds to 3 O)": [1.25, 1.3]}}, "dipole_of_the_free_adsorbate_debye": 1.6, "shift_of_the_vacuum_level_on_adsorption_eV": -0.58, "structure": {"about": "In Å, from the slab's nearest atom, with z along the outward normal.", "cell_ang": [[12.903, 0.0, 0.0], [0.0, 10.392, 0.0], [0.0, 0.0, 30.0]], "adsorbate": ["C 0.17 3.45 3.41", "C 0.71 2.23 2.71", "C 2.19 2.37 2.36", "O -0.09 2.04 1.53", "H 0.25 4.32 2.75", "H -0.88 3.31 3.68", "H 0.74 3.66 4.32", "H 0.57 1.34 3.33", "H 2.54 1.54 1.74", "H 2.35 3.33 1.86", "H 2.79 2.39 3.27", "H 0.00 1.11 1.12"], "nearest_atoms_of_the_slab": ["O 0.00 0.00 0.00", "Zn -0.02 3.29 -0.05", "Zn 3.19 3.36 -0.38", "O 3.19 -0.02 -0.03", "Zn -1.64 0.61 -0.88", "Zn 1.62 0.62 -0.92", "O 3.21 5.18 -0.03", "O 0.00 5.16 0.00", "O -1.61 2.56 -1.00", "O 1.58 2.57 -1.01", "Zn -0.01 -1.82 -0.37", "Zn 4.82 0.59 -0.84", "O -3.22 -0.03 -0.03", "O 4.82 2.55 -0.99", "Zn 1.58 5.76 -0.85", "Zn -3.22 3.37 -0.38"]}}, "orbital_levels_from_the_vacuum_eV": {"about": "A thin slab's edges differ from a thick crystal's, and may be those of either face. An empty level within 1.2 eV of the vacuum is left out.", "r²SCAN+rVV10": {"clean_slab_over_the_whole_zone": {"highest_filled": -5.9, "lowest_empty": -4.64}, "free_adsorbate": {"highest_filled": -6.49}, "with_the_adsorbate_on_the_mesh": {"highest_filled": -5.33, "lowest_empty": -4.04, "shares_of_those_on_the_adsorbate": [0.0, 0.01]}}, "HSE06": {"clean_slab_over_the_whole_zone": {"highest_filled": -6.7, "lowest_empty": -4.16}, "free_adsorbate": {"highest_filled": -7.42}, "with_the_adsorbate_on_the_mesh": {"highest_filled": -6.17, "lowest_empty": -3.59, "shares_of_those_on_the_adsorbate": [0.0, 0.01]}}}, "runs_below": "They are those on the slab with its adsorbate, and any that ran out of memory. The references' had like inputs, and are left out with their warnings. The first steps were stopped after six on purpose, which the DFT code can call a failure.", "run_times": ["relaxations with a learned potential, and not DFT (140 atoms): 34 s on one shared H100.", "search for poses with the learned potential PET-MAD-S 1.6.0 and D3 (140 atoms): 1,222 s on 16 vCPUs (AMD EPYC).", "r²SCAN+rVV10 first steps from several poses in the DFT code, 3 runs (140 atoms): 208 to 540 s each on 8 vCPUs (AMD EPYC).", "r²SCAN+rVV10 relaxation, 3 runs (140 atoms): 118 to 297 s each on 8 vCPUs (AMD EPYC).", "r²SCAN+rVV10 single point (140 atoms): 209 s on 8 vCPUs (AMD EPYC).", "run in the DFT code that needed more memory, 2 runs: 347 to 959 s each on 8 vCPUs (Intel Xeon).", "r²SCAN+rVV10 single point (140 atoms): 71 s on 16 vCPUs (AMD EPYC).", "rev-vdW-DF2 and RPBE single points (140 atoms): 66 s on 8 vCPUs (Intel Xeon).", "HSE06 single point (140 atoms): 908 s on 8 vCPUs (Intel Xeon).", "ωB97M-V single point (140 atoms): 1,342 s on 16 vCPUs (Intel Xeon)."]}